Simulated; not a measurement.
{"formula": "PbNbS2", "space_group": "P6_3/mmc", "property": "band gap", "method": {"name": "HSE06, without phonons or spin–orbit coupling, but for the values that name the coupling", "program": "dft", "known_error": "In our tests HSE06 closed several narrow gaps, of up to 0.3 eV, and an optical one of 0.75 eV. A zero can also be false where the real crystal has a lower symmetry."}, "notes": ["The calculation keeps the crystal's symmetry, so it could miss a gap that needs orbitals or charges to order, or atoms to pair."], "structure": {"cell": {"a": 3.379, "c": 17.85}, "sites": [["Pb", "2a", 0, 0, 0], ["Nb", "2c", "1/3", "2/3", 0.25], ["S", "4e", 0, 0, 0.1639]], "relaxed_in": "r²SCAN", "starting_structure": "a calculated one from the Materials Project"}, "values": {"band_gap_eV": 0.0, "band_gap_with_spin_orbit_eV": 0.0}, "ground_state": {"method": "r²SCAN", "program": "dft", "energy_above_hull_meV_per_atom": 0, "band_gap_eV": 0.0, "band_gap_with_spin_orbit_eV": 0.0, "magnetic_order": "none"}, "notes_on_the_results": {"notes": ["When HSE06 is made self-consistent with spin–orbit coupling, there is still no gap.", "The remaining notes are on the crystal's structure and ground state.", "Spin–orbit coupling takes the ground state's density of states at the Fermi level from 0.30 to 0.43 per eV per atom."]}, "run_times": {"this_property": ["HSE06 single point with band energies (8 atoms, 128 k-points, bands at 7 k-points): 1.7 min on 16 vCPUs (AMD EPYC).", "HSE06 single point (8 atoms, 128 k-points): 25 s on 16 vCPUs (AMD EPYC).", "r²SCAN+SOC single point with band energies (8 atoms, 200 k-points, with a search for the band edges over many further k-points): 8 s on 16 vCPUs (AMD EPYC).", "HSE06+SOC single point with band energies (8 atoms, 128 k-points, bands at 2 k-points): 4.7 min on 16 vCPUs (AMD EPYC).", "Together these used 1.8 vCPU-hours."]}}